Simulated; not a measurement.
{"formula": "Rb2HfSi3O9", "space_group": "P6_3/m", "property": "effective masses", "method": {"name": "r²SCAN without spin–orbit coupling or phonons, as the bare bands' conductivity masses, averaged over each edge's carriers at 300 K", "program": "The DFT code and BoltzTraP2 26.3.1", "known_error": "We have no test on bands as narrow as its holes', whose masses depend strongly on the functional, and whose real carriers often hop as small polarons, while in our tests the electrons' masses of 12 semiconductors were 8% off HSE06's."}, "notes": ["A carrier's mass is the harmonic mean over directions.", "The distance to the next band is the least at one k-point, among the states within 0.1 eV of the edge.", "The remaining notes are on the crystal's structure and ground state.", "The gap in r²SCAN is typically 20 to 30% too narrow, by our tests."], "structure": {"cell": {"a": 7.051, "c": 10.219}, "sites": [["Rb", "4f", "1/3", "2/3", 0.059], ["Hf", "2b", 0, 0, 0], ["Si", "6h", 0.3864, 0.1363, 0.25], ["O", "6h", 0.4952, 0.4046, 0.25], ["O", "12i", 0.0345, 0.7785, 0.6166]], "relaxed_in": "r²SCAN", "starting_structure": "a calculated one from the Open Quantum Materials Database"}, "values": {"electron_mass_mₑ": 0.46, "electron_masses_by_direction_mₑ": {"in the ab plane": 0.48, "along c": 0.43}, "electron_density_of_states_mass_mₑ": 0.46, "effective_density_of_conduction_states_at_300_K_per_cm3": 7.8e+18, "conduction_bottom_at": "Γ", "distance_to_the_next_conduction_band_eV": 0.82, "hole_mass_mₑ": 5.8, "hole_masses_by_direction_mₑ": {"in the ab plane": 7.9, "along c": 3.8}, "hole_density_of_states_mass_mₑ": 11, "effective_density_of_valence_states_at_300_K_per_cm3": 9.2e+20, "valence_top_at": "M", "distance_to_the_next_valence_band_eV": 0.0}, "ground_state": {"method": "r²SCAN", "program": "dft", "energy_above_hull_meV_per_atom": 0, "magnetic_order": "none"}, "run_times": {"this_property": ["r²SCAN single point with band energies, 5 runs (30 atoms, 48 k-points): from 7 s (bands at 24 k-points) to 77 s (bands at 320 k-points) on 16 vCPUs, summing to 4.0 min.", "BoltzTraP2, band interpolation and Boltzmann transport (30 atoms, 7 bands, 357 irreducible k-points): 3 s on 4 vCPUs (AMD EPYC).", "Together these used 65 vCPU-minutes."]}}